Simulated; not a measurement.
{"material": "amorphous Y₀.₇Sm₀.₃O₁.₅ on GaAs", "family": "amorphous insulators on silicon, germanium and other cubic channels", "design": {"channel": "GaAs", "host": "Y", "guest": "Sm", "share": 0.3, "nitrogen": 0}, "what": "one periodic stack of partly crystallised Y₀.₇Sm₀.₃O₁.₅ and GaAs(001), with two interfaces", "formula": "Ga48Sm15Y35As40O87", "method": "A stack is periodic, with two abrupt interfaces on GaAs(001), and has no native oxide, interlayer, hydrogen or fixed charge. Both of the channel's faces end in Ga. The insulator has just enough extra anions to take the electrons of the faces' cut bonds. The insulator was melted and quenched between the faces by the learned potential PET-MAD, with every mass set to 25 u, under restraints that keep the channel whole, its back bonds free of anions, the anions apart and the film unpolarised. Then r²SCAN relaxed it for up to about eight steps at one k-point, with the channel's inner planes held, and lined up the two sides by the potentials at their atoms. The insulator's edges are medians over 6 cells of the glass alone, which PET-MAD quenched and r²SCAN relaxed. They are from PBE0 with 1/ε∞ of exact exchange, in one snapshot of PET-MAD's zero-point and 300 K vibrations. The channel's edges are HSE06's at r²SCAN's lattice, with the valence edge raised as spin–orbit coupling raises r²SCAN's. The code is our DFT code, but for the channel's lattice and spin–orbit shift and the glass's ε∞, which are VASP's.", "check_against_measurements": {"summary": "This method failed its check, against internal photoemission from one group on 12 channels and photoemission from seven groups on silicon. Between channels, a change in the insulator's conduction edge over the channel's valence edge was 0.68 eV off (root mean square), where 0.5 was allowed and predicting no change gives 0.70. A change of insulator was 0.69 eV off for electrons, against 0.64, and 0.87 for holes, against 0.92. Without silica, both were about twice as far off as predicting no change. Against internal photoemission, the conduction edges of insulators other than silica lay 0.5 eV too low on silicon, on average, and 0.5 eV too high on germanium. Barriers for holes were 0.7 eV too high on average, and Al₂O₃'s and HfO₂'s on silicon 0.9 to 2.3 eV too high. Nine of the alloy channels weren't compared, SiGe among them. The channel's gap, which the barrier for electrons subtracts, is unchecked, as are the density, the permittivity and the bonds.", "properties": {}}, "known_limit": "Where our DFT code holds a lanthanide's 4f shell in the core, it uses pslibrary's PAW files with an added f projector. That projector was set by agreement with VASP, so a repeat in VASP isn't wholly independent.", "caveats": ["The potential feels no long-range field, and it sets where the ions near the interface end up, and so the interface's dipole. Melting eight pairs again in r²SCAN moved their mean barriers by up to 0.7 eV, and the standard errors leave that out.", "A stack has a gap if r²SCAN gives it over 0.3 eV at its one k-point. The others are averaged in, and the mean is unsound if they are the majority.", "The learned potential treated Sm as Y. DFT has Sm with its 4f shell in the core, so the edges leave out any 4f levels.", "By our own rule, a cell is partly crystallised if its cations' strongest Bragg peak is over half a perfect crystal's. Glassy ones have 0.15 to 0.4 of it, and some lie between.", "The hybrid's gaps of these glasses can miss those of real films by about 2 eV either way. Silica's is 9.9 eV against a measured 8.9 (Afanas'ev and Stesmans, 2000)."], "this_stack": {"electron_barrier_ev": 1.721, "hole_barrier_ev": 2.623, "r2scan_gap_at_one_k_point_ev": 1.789}, "mean_of_all_stacks": {"electron_barrier_ev": 1.853, "hole_barrier_ev": 2.492, "percent_with_a_gap": 100.0}, "partly_crystallised": true, "strongest_bragg_peak_of_the_cations": 0.572, "mean_atom_of_the_channel_faces": {"bonds_to_insulator_anions": 2.062, "bonds_to_insulator_cations": 0.0, "bonds_along_the_face": 0.0, "share_with_under_four_bonds": 0.0}, "largest_force_left_ev_angstrom": 0.345, "quench_ps": 13.8, "structure_from_learned_potential": {"lattice_angstrom": [[11.336, 0.0, 0.0], [0.0, 11.336, 0.0], [0.0, 0.0, 32.72]], "sites_fractional": [["Ga", 0.9613, 0.9761, 0.4254], ["Ga", 0.2624, 0.2702, 0.4264], ["Ga", 0.0273, 0.5467, 0.4399], ["Ga", 0.2383, 0.7537, 0.4374], ["Ga", 0.5041, 0.0226, 0.4564], ["Ga", 0.7241, 0.2252, 0.4282], ["Ga", 0.499, 0.4555, 0.4414], ["Ga", 0.7655, 0.7679, 0.4301], ["As", 0.1179, 0.3893, 0.3917], ["As", 0.3787, 0.1158, 0.3938], ["As", 0.1227, 0.8756, 0.3895], ["As", 0.3847, 0.6247, 0.3996], ["As", 0.6224, 0.3726, 0.3877], ["As", 0.8649, 0.1229, 0.3846], ["As", 0.6141, 0.8852, 0.3953], ["As", 0.8847, 0.631, 0.3902], ["Ga", 0.001, 0.2539, 0.3464], ["Ga", 0.252, 0.0027, 0.3472], ["Ga", 0.0023, 0.751, 0.3449], ["Ga", 0.2564, 0.508, 0.3495], ["Ga", 0.4948, 0.2437, 0.3467], ["Ga", 0.7375, 0.9907, 0.3458], ["Ga", 0.502, 0.7516, 0.3507], ["Ga", 0.7534, 0.5026, 0.3472], ["As", 0.125, 0.125, 0.3032], ["As", 0.375, 0.375, 0.3032], ["As", 0.125, 0.625, 0.3032], ["As", 0.375, 0.875, 0.3032], ["As", 0.625, 0.125, 0.3032], ["As", 0.875, 0.375, 0.3032], ["As", 0.625, 0.625, 0.3032], ["As", 0.875, 0.875, 0.3032], ["Ga", 0.0, 0.0, 0.2599], ["Ga", 0.25, 0.25, 0.2599], ["Ga", 0.0, 0.5, 0.2599], ["Ga", 0.25, 0.75, 0.2599], ["Ga", 0.5, 0.0, 0.2599], ["Ga", 0.75, 0.25, 0.2599], ["Ga", 0.5, 0.5, 0.2599], ["Ga", 0.75, 0.75, 0.2599], ["As", 0.125, 0.375, 0.2165], ["As", 0.375, 0.125, 0.2165], ["As", 0.125, 0.875, 0.2165], ["As", 0.375, 0.625, 0.2165], ["As", 0.625, 0.375, 0.2165], ["As", 0.875, 0.125, 0.2165], ["As", 0.625, 0.875, 0.2165], ["As", 0.875, 0.625, 0.2165], ["Ga", 0.0, 0.25, 0.1732], ["Ga", 0.25, 0.0, 0.1732], ["Ga", 0.0, 0.75, 0.1732], ["Ga", 0.25, 0.5, 0.1732], ["Ga", 0.5, 0.25, 0.1732], ["Ga", 0.75, 0.0, 0.1732], ["Ga", 0.5, 0.75, 0.1732], ["Ga", 0.75, 0.5, 0.1732], ["As", 0.125, 0.125, 0.1299], ["As", 0.375, 0.375, 0.1299], ["As", 0.125, 0.625, 0.1299], ["As", 0.375, 0.875, 0.1299], ["As", 0.625, 0.125, 0.1299], ["As", 0.875, 0.375, 0.1299], ["As", 0.625, 0.625, 0.1299], ["As", 0.875, 0.875, 0.1299], ["Ga", 0.9992, 0.9995, 0.0866], ["Ga", 0.2481, 0.2521, 0.0836], ["Ga", 0.0043, 0.4964, 0.0854], ["Ga", 0.2536, 0.7479, 0.0872], ["Ga", 0.4945, 0.0042, 0.0876], ["Ga", 0.7487, 0.2508, 0.0873], ["Ga", 0.4986, 0.4992, 0.0856], ["Ga", 0.7513, 0.749, 0.0873], ["As", 0.1361, 0.3874, 0.0368], ["As", 0.3663, 0.1147, 0.0409], ["As", 0.1279, 0.8713, 0.0444], ["As", 0.3804, 0.6321, 0.0411], ["As", 0.6202, 0.369, 0.0434], ["As", 0.8724, 0.1254, 0.0438], ["As", 0.6265, 0.8821, 0.0468], ["As", 0.8708, 0.6198, 0.0438], ["Ga", 0.9782, 0.2768, 0.0038], ["Ga", 0.2612, 0.9679, 0.9953], ["Ga", 0.0189, 0.7264, 0.0053], ["Ga", 0.2491, 0.5431, 0.9894], ["Ga", 0.5131, 0.2209, 0.0014], ["Ga", 0.7229, 0.0197, 0.001], ["Ga", 0.4912, 0.7842, 0.0016], ["Ga", 0.7522, 0.4879, 0.0007], ["O", 0.2756, 0.0636, 0.6506], ["O", 0.1276, 0.6553, 0.4651], ["O", 0.6921, 0.5448, 0.9524], ["O", 0.3744, 0.8675, 0.9721], ["Y", 0.6734, 0.958, 0.5964], ["Sm", 0.3287, 0.2223, 0.9148], ["Sm", 0.2197, 0.9648, 0.888], ["Y", 0.7676, 0.486, 0.4999], ["O", 0.1717, 0.0192, 0.952], ["O", 0.0089, 0.0683, 0.4696], ["O", 0.5362, 0.8087, 0.5747], ["Y", 0.0975, 0.947, 0.7728], ["Y", 0.117, 0.2296, 0.5829], ["O", 0.7963, 0.8477, 0.5516], ["O", 0.0373, 0.56, 0.6655], ["O", 0.9597, 0.4647, 0.4819], ["Y", 0.3939, 0.4692, 0.6697], ["Y", 0.3954, 0.7075, 0.9148], ["O", 0.7636, 0.8216, 0.636], ["O", 0.4391, 0.1152, 0.8077], ["O", 0.945, 0.7982, 0.9608], ["O", 0.7901, 0.5721, 0.6348], ["O", 0.5372, 0.579, 0.7151], ["O", 0.5442, 0.9058, 0.495], ["O", 0.9607, 0.3605, 0.8017], ["Y", 0.8838, 0.9367, 0.6728], ["O", 0.1923, 0.1822, 0.8686], ["O", 0.7314, 0.1029, 0.808], ["O", 0.2464, 0.3727, 0.7963], ["O", 0.2304, 0.7719, 0.8923], ["Sm", 0.5363, 0.4371, 0.922], ["O", 0.3656, 0.3694, 0.4553], ["O", 0.2262, 0.979, 0.822], ["O", 0.0217, 0.1157, 0.7986], ["O", 0.6578, 0.3056, 0.8925], ["O", 0.2739, 0.5908, 0.6329], ["Y", 0.8265, 0.2885, 0.9236], ["O", 0.1854, 0.2273, 0.4767], ["O", 0.0145, 0.5986, 0.7905], ["Y", 0.9894, 0.2713, 0.4823], ["O", 0.2594, 0.8535, 0.4836], ["O", 0.5518, 0.3797, 0.7986], ["Sm", 0.108, 0.4558, 0.7604], ["O", 0.2553, 0.5705, 0.7226], ["O", 0.5056, 0.5816, 0.8779], ["O", 0.5504, 0.0505, 0.7112], ["O", 0.4073, 0.0586, 0.9029], ["Y", 0.8917, 0.7213, 0.7577], ["O", 0.7512, 0.3308, 0.641], ["O", 0.747, 0.325, 0.729], ["O", 0.7314, 0.6005, 0.5543], ["O", 0.2763, 0.8216, 0.5749], ["O", 0.0433, 0.6341, 0.5694], ["Y", 0.6505, 0.7573, 0.5221], ["O", 0.8918, 0.6552, 0.8884], ["O", 0.8302, 0.0765, 0.7193], ["O", 0.6057, 0.1075, 0.9753], ["Sm", 0.4134, 0.9247, 0.8124], ["O", 0.2057, 0.3761, 0.5557], ["O", 0.8026, 0.5756, 0.7184], ["O", 0.4995, 0.0423, 0.595], ["O", 0.8866, 0.1245, 0.8877], ["O", 0.8552, 0.3719, 0.9846], ["Y", 0.5651, 0.9525, 0.92], ["O", 0.7632, 0.0783, 0.6386], ["Y", 0.0152, 0.2369, 0.8532], ["O", 0.4813, 0.2849, 0.5613], ["Y", 0.1882, 0.0364, 0.496], ["Sm", 0.6658, 0.2008, 0.6834], ["Sm", 0.8482, 0.9706, 0.8474], ["O", 0.4398, 0.6424, 0.8011], ["Sm", 0.3937, 0.6946, 0.741], ["O", 0.4425, 0.3045, 0.9608], ["O", 0.2111, 0.0984, 0.7364], ["O", 0.3518, 0.8024, 0.6755], ["Y", 0.8751, 0.7054, 0.5944], ["Y", 0.144, 0.7468, 0.5287], ["O", 0.2461, 0.0954, 0.5607], ["Y", 0.8885, 0.4373, 0.675], ["Y", 0.1507, 0.9545, 0.6068], ["O", 0.2496, 0.3203, 0.6441], ["O", 0.3919, 0.0918, 0.4951], ["O", 0.9347, 0.3867, 0.8846], ["O", 0.0208, 0.3196, 0.7171], ["Y", 0.8895, 0.2191, 0.7602], ["O", 0.9766, 0.1837, 0.5417], ["O", 0.7427, 0.6007, 0.8049], ["O", 0.4232, 0.3307, 0.8728], ["Y", 0.965, 0.0111, 0.943], ["Sm", 0.5824, 0.2262, 0.8355], ["O", 0.9876, 0.1982, 0.9556], ["O", 0.7188, 0.6605, 0.4697], ["Y", 0.1248, 0.4943, 0.6071], ["Sm", 0.339, 0.2941, 0.5166], ["Y", 0.6345, 0.2321, 0.5205], ["O", 0.0345, 0.0995, 0.6322], ["O", 0.0203, 0.9146, 0.8887], ["Sm", 0.2578, 0.1748, 0.8017], ["O", 0.0312, 0.8293, 0.6358], ["Sm", 0.8889, 0.9917, 0.519], ["Sm", 0.6615, 0.4653, 0.6006], ["O", 0.1219, 0.6371, 0.9722], ["O", 0.9157, 0.8779, 0.7959], ["Y", 0.1434, 0.7069, 0.6799], ["O", 0.5024, 0.3038, 0.6608], ["O", 0.7451, 0.0932, 0.5515], ["O", 0.6201, 0.1371, 0.4596], ["O", 0.7959, 0.2846, 0.4748], ["Y", 0.0547, 0.7256, 0.9109], ["O", 0.0641, 0.9203, 0.5401], ["O", 0.5687, 0.772, 0.9504], ["O", 0.7662, 0.951, 0.9519], ["O", 0.5821, 0.4272, 0.489], ["Y", 0.404, 0.7259, 0.6168], ["Y", 0.6854, 0.9757, 0.7534], ["Y", 0.601, 0.7162, 0.8355], ["O", 0.0369, 0.8195, 0.7228], ["Sm", 0.6878, 0.6793, 0.678], ["Y", 0.8965, 0.5222, 0.8381], ["O", 0.9942, 0.3462, 0.618], ["Y", 0.4042, 0.197, 0.6166], ["O", 0.7125, 0.8508, 0.8783], ["O", 0.4704, 0.842, 0.8709], ["Y", 0.6629, 0.4833, 0.7561], ["Y", 0.7661, 0.7375, 0.9329], ["Y", 0.3645, 0.9866, 0.7044], ["O", 0.5246, 0.5769, 0.6323], ["Y", 0.8437, 0.2186, 0.5968], ["Sm", 0.4152, 0.9468, 0.545], ["O", 0.5777, 0.8496, 0.7871], ["O", 0.7491, 0.3508, 0.5547], ["O", 0.8601, 0.8837, 0.4581], ["O", 0.3489, 0.5373, 0.9454], ["O", 0.3176, 0.8689, 0.756], ["Y", 0.1402, 0.1964, 0.6807], ["O", 0.7659, 0.8273, 0.7177], ["Y", 0.4025, 0.4679, 0.8257]]}, "structure_after_r2scan": {"lattice_angstrom": [[11.336, 0.0, 0.0], [0.0, 11.336, 0.0], [0.0, 0.0, 32.72]], "sites_fractional": [["Ga", 0.9713, 0.9758, 0.4223], ["Ga", 0.2614, 0.2734, 0.4251], ["Ga", 0.0307, 0.5507, 0.4401], ["Ga", 0.2408, 0.7592, 0.4369], ["Ga", 0.5116, 0.0219, 0.4535], ["Ga", 0.7298, 0.2226, 0.4257], ["Ga", 0.5021, 0.4621, 0.4371], ["Ga", 0.7702, 0.7653, 0.4284], ["As", 0.1161, 0.3907, 0.3908], ["As", 0.3786, 0.1172, 0.3938], ["As", 0.1279, 0.8737, 0.3871], ["As", 0.3863, 0.6304, 0.3986], ["As", 0.6275, 0.372, 0.3862], ["As", 0.8698, 0.1214, 0.3828], ["As", 0.6181, 0.8838, 0.3945], ["As", 0.8887, 0.6302, 0.3891], ["Ga", 0.0019, 0.255, 0.3457], ["Ga", 0.2544, 0.0043, 0.3465], ["Ga", 0.0035, 0.7512, 0.344], ["Ga", 0.2579, 0.5093, 0.3494], ["Ga", 0.4952, 0.2445, 0.3464], ["Ga", 0.7387, 0.9907, 0.3452], ["Ga", 0.5033, 0.7536, 0.3498], ["Ga", 0.756, 0.5037, 0.3466], ["As", 0.125, 0.125, 0.3032], ["As", 0.375, 0.375, 0.3032], ["As", 0.125, 0.625, 0.3032], ["As", 0.375, 0.875, 0.3032], ["As", 0.625, 0.125, 0.3032], ["As", 0.875, 0.375, 0.3032], ["As", 0.625, 0.625, 0.3032], ["As", 0.875, 0.875, 0.3032], ["Ga", 0.0, 0.0, 0.2599], ["Ga", 0.25, 0.25, 0.2599], ["Ga", 0.0, 0.5, 0.2599], ["Ga", 0.25, 0.75, 0.2599], ["Ga", 0.5, 0.0, 0.2599], ["Ga", 0.75, 0.25, 0.2599], ["Ga", 0.5, 0.5, 0.2599], ["Ga", 0.75, 0.75, 0.2599], ["As", 0.125, 0.375, 0.2165], ["As", 0.375, 0.125, 0.2165], ["As", 0.125, 0.875, 0.2165], ["As", 0.375, 0.625, 0.2165], ["As", 0.625, 0.375, 0.2165], ["As", 0.875, 0.125, 0.2165], ["As", 0.625, 0.875, 0.2165], ["As", 0.875, 0.625, 0.2165], ["Ga", 0.0, 0.25, 0.1732], ["Ga", 0.25, 0.0, 0.1732], ["Ga", 0.0, 0.75, 0.1732], ["Ga", 0.25, 0.5, 0.1732], ["Ga", 0.5, 0.25, 0.1732], ["Ga", 0.75, 0.0, 0.1732], ["Ga", 0.5, 0.75, 0.1732], ["Ga", 0.75, 0.5, 0.1732], ["As", 0.125, 0.125, 0.1299], ["As", 0.375, 0.375, 0.1299], ["As", 0.125, 0.625, 0.1299], ["As", 0.375, 0.875, 0.1299], ["As", 0.625, 0.125, 0.1299], ["As", 0.875, 0.375, 0.1299], ["As", 0.625, 0.625, 0.1299], ["As", 0.875, 0.875, 0.1299], ["Ga", 0.0, 0.9993, 0.0864], ["Ga", 0.2486, 0.2514, 0.0845], ["Ga", 0.0053, 0.4952, 0.086], ["Ga", 0.2522, 0.7502, 0.0869], ["Ga", 0.4975, 0.0007, 0.0878], ["Ga", 0.7485, 0.2502, 0.0874], ["Ga", 0.4987, 0.4996, 0.0854], ["Ga", 0.7514, 0.7482, 0.0877], ["As", 0.1358, 0.3847, 0.0377], ["As", 0.3665, 0.1124, 0.0429], ["As", 0.1285, 0.8744, 0.0427], ["As", 0.3775, 0.6327, 0.0412], ["As", 0.6195, 0.3668, 0.0432], ["As", 0.8704, 0.1223, 0.0437], ["As", 0.6289, 0.8794, 0.0459], ["As", 0.8707, 0.6177, 0.0452], ["Ga", 0.9788, 0.2732, 0.005], ["Ga", 0.2663, 0.9742, 0.9944], ["Ga", 0.0167, 0.7249, 0.0067], ["Ga", 0.2438, 0.539, 0.9912], ["Ga", 0.5125, 0.2145, 0.0028], ["Ga", 0.7244, 0.0163, 0.999], ["Ga", 0.488, 0.7839, 0.002], ["Ga", 0.7568, 0.4834, 0.0018], ["O", 0.2939, 0.0549, 0.6487], ["O", 0.1326, 0.6596, 0.4649], ["O", 0.6946, 0.5451, 0.9547], ["O", 0.3833, 0.8801, 0.9702], ["Y", 0.6888, 0.9491, 0.5952], ["Sm", 0.3076, 0.2124, 0.9195], ["Sm", 0.2306, 0.9454, 0.8855], ["Y", 0.7643, 0.4782, 0.4973], ["O", 0.1883, 0.0316, 0.949], ["O", 0.0246, 0.0699, 0.4653], ["O", 0.5442, 0.8051, 0.5732], ["Y", 0.0849, 0.9434, 0.7696], ["Y", 0.1339, 0.253, 0.5779], ["O", 0.7997, 0.8367, 0.549], ["O", 0.018, 0.5805, 0.6578], ["O", 0.959, 0.4663, 0.4806], ["Y", 0.3963, 0.4617, 0.6662], ["Y", 0.3909, 0.6949, 0.9158], ["O", 0.7749, 0.8097, 0.6343], ["O", 0.4265, 0.1014, 0.8027], ["O", 0.9418, 0.7949, 0.9622], ["O", 0.7694, 0.5612, 0.6339], ["O", 0.5291, 0.5405, 0.714], ["O", 0.5512, 0.9024, 0.4919], ["O", 0.9498, 0.3574, 0.8], ["Y", 0.885, 0.92, 0.6761], ["O", 0.1838, 0.1686, 0.8659], ["O", 0.7022, 0.0671, 0.8192], ["O", 0.2452, 0.3752, 0.797], ["O", 0.2224, 0.749, 0.8944], ["Sm", 0.5328, 0.4299, 0.9266], ["O", 0.3636, 0.383, 0.4473], ["O", 0.214, 0.9594, 0.8178], ["O", 0.029, 0.1195, 0.7936], ["O", 0.6561, 0.2976, 0.8974], ["O", 0.2681, 0.61, 0.6378], ["Y", 0.8283, 0.2772, 0.9249], ["O", 0.1954, 0.241, 0.4783], ["O", 0.0018, 0.6002, 0.795], ["Y", 0.9946, 0.2738, 0.4779], ["O", 0.2641, 0.8628, 0.4822], ["O", 0.5536, 0.3659, 0.8022], ["Sm", 0.1066, 0.4645, 0.7617], ["O", 0.2405, 0.5744, 0.7224], ["O", 0.502, 0.5757, 0.8784], ["O", 0.5601, 0.0461, 0.7144], ["O", 0.4308, 0.0769, 0.897], ["Y", 0.8723, 0.714, 0.7606], ["O", 0.7669, 0.3176, 0.6379], ["O", 0.7567, 0.3189, 0.726], ["O", 0.7262, 0.5901, 0.5512], ["O", 0.2815, 0.8243, 0.575], ["O", 0.041, 0.6489, 0.5673], ["Y", 0.6513, 0.7503, 0.5193], ["O", 0.8804, 0.6525, 0.8884], ["O", 0.836, 0.0692, 0.7213], ["O", 0.6025, 0.1016, 0.9756], ["Sm", 0.4068, 0.9095, 0.8066], ["O", 0.2305, 0.4049, 0.5558], ["O", 0.7948, 0.5704, 0.7183], ["O", 0.5205, 0.0451, 0.5935], ["O", 0.8929, 0.1155, 0.8888], ["O", 0.8588, 0.3691, 0.9841], ["Y", 0.554, 0.9464, 0.9219], ["O", 0.7867, 0.0649, 0.637], ["Y", 0.008, 0.2272, 0.8512], ["O", 0.5045, 0.2908, 0.5617], ["Y", 0.2002, 0.0513, 0.4958], ["Sm", 0.6776, 0.186, 0.6815], ["Sm", 0.8343, 0.9496, 0.8542], ["O", 0.4318, 0.6372, 0.8026], ["Sm", 0.3994, 0.6813, 0.7388], ["O", 0.4324, 0.296, 0.9643], ["O", 0.2073, 0.0901, 0.7321], ["O", 0.4581, 0.7934, 0.677], ["Y", 0.8595, 0.6822, 0.5911], ["Y", 0.1497, 0.7568, 0.5281], ["O", 0.2639, 0.1101, 0.5611], ["Y", 0.8841, 0.4435, 0.6711], ["Y", 0.1592, 0.9681, 0.605], ["O", 0.2625, 0.317, 0.6413], ["O", 0.4086, 0.1013, 0.4934], ["O", 0.9322, 0.3768, 0.8843], ["O", 0.0331, 0.3247, 0.7122], ["Y", 0.9117, 0.2255, 0.7524], ["O", 0.9945, 0.1903, 0.5374], ["O", 0.7335, 0.5922, 0.8046], ["O", 0.4101, 0.3301, 0.8764], ["Y", 0.9742, 0.0069, 0.9438], ["Sm", 0.5608, 0.203, 0.8439], ["O", 0.9926, 0.1931, 0.957], ["O", 0.7201, 0.6549, 0.4668], ["Y", 0.1273, 0.5153, 0.6041], ["Sm", 0.3653, 0.3234, 0.5131], ["Y", 0.6463, 0.2167, 0.5194], ["O", 0.0545, 0.1255, 0.625], ["O", 0.0254, 0.9023, 0.8911], ["Sm", 0.2467, 0.1701, 0.798], ["O", 0.0572, 0.857, 0.644], ["Sm", 0.8978, 0.9866, 0.5152], ["Sm", 0.6449, 0.4342, 0.5988], ["O", 0.1169, 0.6323, 0.9741], ["O", 0.8905, 0.8838, 0.7939], ["Y", 0.13, 0.709, 0.6818], ["O", 0.5166, 0.3049, 0.6536], ["O", 0.7589, 0.0871, 0.551], ["O", 0.634, 0.1286, 0.4574], ["O", 0.799, 0.2833, 0.4726], ["Y", 0.0471, 0.7133, 0.9126], ["O", 0.0777, 0.9318, 0.5393], ["O", 0.5616, 0.7607, 0.9511], ["O", 0.7676, 0.9508, 0.949], ["O", 0.567, 0.4239, 0.4882], ["Y", 0.4129, 0.7266, 0.6164], ["Y", 0.694, 0.9683, 0.7585], ["Y", 0.5946, 0.7041, 0.8359], ["O", 0.0168, 0.8064, 0.7253], ["Sm", 0.668, 0.6804, 0.6772], ["Y", 0.8851, 0.5143, 0.8398], ["O", 0.0023, 0.3657, 0.6106], ["Y", 0.4132, 0.1927, 0.6124], ["O", 0.6896, 0.8306, 0.881], ["O", 0.4421, 0.8434, 0.8721], ["Y", 0.6626, 0.4644, 0.756], ["Y", 0.7584, 0.7297, 0.9357], ["Y", 0.3863, 0.9753, 0.701], ["O", 0.5088, 0.5644, 0.6265], ["Y", 0.8655, 0.2134, 0.5943], ["Sm", 0.4243, 0.9482, 0.5433], ["O", 0.5773, 0.8288, 0.7837], ["O", 0.7593, 0.3408, 0.5509], ["O", 0.8703, 0.8801, 0.4542], ["O", 0.341, 0.5293, 0.9469], ["O", 0.3053, 0.8564, 0.7456], ["Y", 0.1549, 0.1952, 0.6776], ["O", 0.7601, 0.8225, 0.7175], ["Y", 0.404, 0.4591, 0.8276]]}, "definitions": "The barrier for holes is the channel's valence edge less the insulator's, and that for electrons is the insulator's conduction edge less the channel's. By our own rule, the glass's valence edge passes over one filled level for every 20 anions, which in oxides usually puts it 0.2 to 0.7 eV under the highest, and with nitrogen can put it further. Its conduction edge passes over up to as many empty levels that are spread over fewer than ten atoms.", "run_times": ["r²SCAN and HSE06 on the channel's crystal in our DFT code (8 atoms): 46 s on 16 vCPUs (Intel Xeon).", "melt, quench and vibrations of the glass with PET-MAD, 6 runs (100 atoms): 1,070 to 2,047 s each on 4 vCPUs (AMD EPYC, Intel Xeon).", "r²SCAN relaxation of the glass in our DFT code, 6 runs (100 atoms): 304 to 587 s each on 16 vCPUs (AMD EPYC, Intel Xeon).", "levels of the glass in our DFT code, once with HSE06 and twice with dielectric-dependent PBE0, 6 runs (100 atoms): 270 to 549 s each on 16 vCPUs (AMD EPYC, Intel Xeon).", "melt and quench of the insulator on the channel with PET-MAD, 10 runs (225 atoms): 669 to 1,077 s each on 16 vCPUs (AMD EPYC, Intel Xeon).", "r²SCAN relaxation of the stack in our DFT code, 10 runs (225 atoms): 293 to 759 s each on 16 vCPUs (AMD EPYC, Intel Xeon)."]}